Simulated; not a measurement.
{"formula": "Pd5BiTe", "space_group": "P4/mmm", "property": "relaxed structure and formation energy", "method": {"name": "r²SCAN", "program": "dft", "known_error": "On compounds other than oxides and halides in our tests, it missed measured formation enthalpies by 0.06 eV per atom and volumes by 1.6% on average. Its competing phases and elements may have used any of our builds. Put on one zero, their energies agreed within 0.13 meV per atom in nine of ten, but about one magnetic run in fifty ended in another state."}, "notes": ["The values with spin–orbit coupling rest on a further run, with no atom moved. All the others leave it out. In our tests on four compounds of Pb, formation energies lay 0.12 eV per atom below measured enthalpies on average without the coupling, and 0.03 below with it.", "The hull is built from a list of measured and predicted phases of these elements, in the same method. Most of those were relaxed by a learned potential and then loosely by DFT, which in a few left the potential's cell as it was.", "In our tests the cohesive energies of 22 transition metals missed by 0.4 eV per atom on average, and a compound carries its elements' errors in proportion.", "Without spin–orbit coupling, which lowers free atoms of Tl, Pb, Bi and Po, the cohesive energy is too high.", "The states at the Fermi level are averaged over about 0.1 eV.", "A label such as Pd1 counts that element's sites, in the structure's order.", "The formation energy is relative to fcc Pd (ferromagnetic in r²SCAN, unlike the real metal; the moments lower that metal by about 10 meV per Pd atom), rhombohedral Bi and trigonal Te.", "Our list of phases has no other structure of this formula, so none was compared."], "structure": {"cell": {"a": 4.287, "c": 7.022}, "sites": [["Pd", "1a", 0, 0, 0], ["Pd", "4i", 0, 0.5, 0.2747], ["Bi", "1c", 0.5, 0.5, 0], ["Te", "1b", 0, 0, 0.5]], "relaxed_in": "r²SCAN", "before_relaxation": {"source": "a calculated one from the Alexandria database", "space_group": "P4/mmm", "cell": {"a": 4.312, "c": 7.137}, "sites": [["Pd", "1a", 0, 0, 0], ["Pd", "4i", 0, 0.5, 0.2761], ["Bi", "1c", 0.5, 0.5, 0], ["Te", "1b", 0, 0, 0.5]]}}, "values": {"formation_energy_eV_per_atom": -0.245, "energy_above_hull_meV_per_atom": 41, "cohesive_energy_eV_per_atom": 3.82, "band_gap_eV": 0.0, "states_at_fermi_level_per_eV_per_atom": 0.64, "unenhanced_sommerfeld_coefficient_mJ_per_K2_per_mol_of_atoms": 1.51, "density_g_per_cm3": 11.18, "volume_Å3_per_atom": 18.43, "magnetic_order": "none", "formation_energy_with_spin_orbit_eV_per_atom": -0.206, "band_gap_with_spin_orbit_eV": 0.0, "states_at_fermi_level_with_spin_orbit_per_eV_per_atom": 0.61, "dimensions_of_bonding": 3, "is_polar": false, "nearest_neighbours_Å": {"Pd–Te": 2.66, "Pd–Bi": 2.88, "Pd–Pd": 2.88}, "neighbours": {"Pd1": "8 Pd at 2.88 Å and 4 Bi at 3.03 Å [cuboctahedron]", "Pd2": "2 Te at 2.66 Å, 7 Pd (2 at 2.88, 4 at 3.03 and 1 at 3.16 Å) and 2 Bi at 2.88 Å", "Bi": "12 Pd (8 at 2.88 and 4 at 3.03 Å) [cuboctahedron]", "Te": "8 Pd at 2.66 Å [TePd₈ cube]"}, "lowest_mixture_of_other_formulas": [{"formula": "Pd3Bi", "space_group": "Pmma", "share_of_atoms": 0.429, "formation_energy_eV_per_atom": -0.239, "structure_is_from": "the Materials Project"}, {"formula": "Pd3Te2", "space_group": "R32", "share_of_atoms": 0.357, "formation_energy_eV_per_atom": -0.398, "structure_is_from": "OQMD"}, {"formula": "Pd5Bi", "space_group": "C2/m", "share_of_atoms": 0.214, "formation_energy_eV_per_atom": -0.195, "structure_is_from": "Alexandria"}], "energy_above_that_mixture_meV_per_atom": 41}, "notes_on_the_results": {"notes": ["DFT reaches this structure both by itself and after a learned potential has taken the relaxation's first steps. No distortion of lower symmetry was looked for, except any that an order of spins or orbitals brings, so the crystal may be unstable against one.", "No lower state came from starting with parallel spins."]}, "run_times": {"relaxation_and_ground_state": ["The learned potential PET-MAD, first guess at the structure, which DFT may not use (7 atoms): 16 s on 4 vCPUs (AMD EPYC).", "r²SCAN single point, 6 runs (7 atoms): from 8 s (256 k-points, light settings) to 15 s (640 k-points) on 4 vCPUs (AMD EPYC), summing to 71 s.", "r²SCAN relaxation, 3 runs (7 atoms): from 9 s (128 k-points, 4 steps) to 23 s (294 k-points, 10 steps) on 4 vCPUs (AMD EPYC), summing to 44 s.", "r²SCAN single point with band energies (7 atoms, 384 k-points, bands at 160 k-points): 22 s on 4 vCPUs (AMD EPYC).", "r²SCAN single point with density of states (7 atoms, 128 k-points, 1,024-point k-mesh for the density of states): 13 s on 4 vCPUs (AMD EPYC).", "r²SCAN+SOC single point with density of states (7 atoms, 128 k-points, 1,024-point k-mesh for the density of states): 16 s on 16 vCPUs (AMD EPYC).", "Together these used 15 vCPU-minutes."]}}